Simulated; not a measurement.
{"formula": "Ag2ZnSiSe4", "space_group": "I-4", "property": "relaxed structure and formation energy", "method": {"name": "r²SCAN", "program": "dft", "known_error": "On compounds other than oxides and halides in our tests, it missed measured formation enthalpies by 0.06 eV per atom and volumes by 1.6% on average. Its competing phases and elements may have used any of our builds. Put on one zero, their energies agreed within 0.13 meV per atom in nine of ten, but about one magnetic run in fifty ended in another state."}, "notes": ["A learned potential took the relaxation's first steps, and DFT finished it. No distortion of lower symmetry was looked for, except any that an order of spins or orbitals brings, so the crystal may be unstable against one.", "The hull is built from a list of measured and predicted phases of these elements, in the same method. Most of those were relaxed by a learned potential and then loosely by DFT, which in a few left the potential's cell as it was.", "In our tests the cohesive energies of 22 transition metals missed by 0.4 eV per atom on average, and a compound carries its elements' errors in proportion.", "A label such as Ag1 counts that element's sites, in the structure's order.", "The formation energy is relative to fcc Ag, hcp Zn, diamond Si and trigonal Se.", "Our list of phases has no other structure of this formula, so none was compared.", "r²SCAN puts Cu's and Ag's filled d levels too high, so such a compound's gap is typically 0.6 to 1.1 eV too narrow, and can close."], "values": {"formation_energy_eV_per_atom": -0.471, "energy_above_hull_meV_per_atom": 6, "cohesive_energy_eV_per_atom": 3.22, "band_gap_eV": 1.4, "gap_is_direct": true, "least_direct_gap_eV": 1.4, "density_g_per_cm3": 5.38, "volume_Å3_per_atom": 24.12, "magnetic_order": "none", "dimensions_of_bonding": 3, "is_polar": false, "nearest_neighbours_Å": {"Si–Se": 2.29, "Zn–Se": 2.45, "Ag–Se": 2.64}, "neighbours": {"Ag1": "4 Se at 2.64 Å [AgSe₄ tetrahedron, angles 106 to 116°]", "Ag2": "4 Se at 2.69 Å [AgSe₄ tetrahedron, angles 104 to 122°]", "Zn": "4 Se at 2.45 Å [ZnSe₄ tetrahedron]", "Si": "4 Se at 2.29 Å [SiSe₄ tetrahedron]", "Se": "1 Si at 2.29 Å, 1 Zn at 2.45 Å and 2 Ag at 2.64 and 2.69 Å"}, "lowest_mixture_of_other_formulas": [{"formula": "Ag8SiSe6", "space_group": "Pmn2_1", "share_of_atoms": 0.469, "formation_energy_eV_per_atom": -0.249, "structure_is_from": "Alexandria"}, {"formula": "SiSe2", "space_group": "P2_1/c", "share_of_atoms": 0.281, "formation_energy_eV_per_atom": -0.526, "structure_is_by_analogy": true}, {"formula": "ZnSe", "space_group": "F-43m", "share_of_atoms": 0.25, "formation_energy_eV_per_atom": -0.851, "structure_is_from": "the Materials Project"}], "energy_above_that_mixture_meV_per_atom": 6}, "structure": {"cell": {"a": 5.981, "c": 10.79}, "sites": [["Ag", "2a", 0, 0, 0], ["Ag", "2c", 0, 0.5, 0.25], ["Zn", "2b", 0, 0, 0.5], ["Si", "2d", 0, 0.5, 0.75], ["Se", "8g", 0.2096, 0.2645, 0.6295]], "relaxed_in": "r²SCAN", "before_relaxation": {"source": "a calculated one, made by putting other elements into a structure from the Materials Project or the Crystallography Open Database and relaxing it with the learned potential PET-OMat", "space_group": "I-4", "cell": {"a": 6.03, "c": 10.954}, "sites": [["Ag", "2a", 0, 0, 0], ["Ag", "2c", 0, 0.5, 0.25], ["Zn", "2b", 0, 0, 0.5], ["Si", "2d", 0, 0.5, 0.75], ["Se", "8g", 0.2121, 0.2646, 0.6298]]}}, "notes_on_the_results": {"notes": ["Through its 4 Se, each Ag shares corners with 4 Ag (Ag–Se–Ag 98°), 4 Zn and 4 Si. Through its 4 Se, Zn shares corners with 8 Ag and 4 Si. Through its 4 Se, Si shares corners with 8 Ag and 4 Zn.", "The SiSe₂ in the mixture lies 9 meV per atom below a measured form, which is in space group Ibam (COD 2107125).", "No moments survive from a start with parallel spins.", "The band gap is direct, at Γ."]}, "run_times": {"relaxation_and_ground_state": ["The learned potential PET-MAD, first guess at the structure, which DFT may not use (8 atoms): 15 s on 4 vCPUs (AMD EPYC).", "r²SCAN single point, 2 runs (8 atoms): 8 s (200 k-points) and 9 s (4×4×4 k-mesh, spin-polarised) on 4 vCPUs (AMD EPYC).", "r²SCAN relaxation (8 atoms, 4×4×4 k-mesh, 4 steps): 8 s on 4 vCPUs (AMD EPYC).", "r²SCAN single point with band energies, 2 runs (8 atoms, 4×4×4 k-mesh): 5 s (bands at 13 k-points) and 10 s (bands at 62 k-points) on 4 vCPUs (AMD EPYC).", "Together these used 3.7 vCPU-minutes."]}}